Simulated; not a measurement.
{"formula": "In8Bi3", "space_group": "C2/m", "property": "plasma frequency and Fermi velocity", "method": {"name": "r²SCAN+rVV10", "program": "The DFT code and BoltzTraP2 26.3.1", "known_error": "In our tests on 28 metals, its plasma frequencies missed the measured ones by 13% in the median and were mostly too high, most of all in the magnets Fe and FeSn, at 1.7 and 2.6 times the measured."}, "notes": ["BoltzTraP2 interpolated the bands from 12194 irreducible k-points. The sums over the Fermi surface are at 300 K, without spin–orbit coupling. The plasma frequency is Drude's, unscreened. All electrons are taken to have one mean free path λ, which isn't calculated. Correlations that make electrons heavier are left out."], "values": {"plasma_frequency_eV": 6.77, "rms_fermi_velocity_1e5_m_per_s": 10.3, "resistivity_times_mean_free_path_1e-16_ohm_m2": 11.8, "lowest_plasma_frequency_eV": 6.6, "highest_plasma_frequency_eV": 7.02, "resistivity_times_mean_free_path_along_best_axis_1e-16_ohm_m2": 11.3, "resistivity_times_mean_free_path_along_worst_axis_1e-16_ohm_m2": 12.2}, "structure": {"cell": {"a": 10.118, "b": 5.051, "c": 12.964, "beta": 112.43}, "sites": [["In", "4i", 0.1829, 0, 0.2747], ["In", "4i", 0.2743, 0, 0.9165], ["In", "4i", 0.3613, 0, 0.5448], ["In", "4i", 0.4588, 0, 0.1849], ["Bi", "2a", 0, 0, 0], ["Bi", "4i", 0.0953, 0, 0.6504]], "relaxed_in": "r²SCAN+rVV10", "starting_structure": "a calculated one from the Alexandria database"}, "ground_state": {"method": "r²SCAN+rVV10", "program": "dft", "energy_above_hull_meV_per_atom": 60, "magnetic_order": "none"}, "notes_on_the_results": {"notes": ["The plasma frequency is 7.02 eV at 11° from the normal to the bc plane, 6.68 along b and 6.60 at 11° from c, with a root mean square of 6.77. On their own k-mesh, these sums have 0.46 states per eV and atom at the Fermi level.", "The resistivity times λ is 11.3 × 10⁻¹⁶ Ω m² at 9° from a, 12.0 at 9° from the normal to the ab plane and 12.2 along b, with a harmonic mean of 11.8."]}, "run_times": {"this_property": ["r²SCAN+rVV10 single point with band energies, 19 runs (11 atoms, 162 k-points): from 11 s (bands at 69 k-points) to 96 s (bands at 1,742 k-points) on 16 vCPUs (AMD EPYC), summing to 16 min.", "BoltzTraP2, band interpolation and Boltzmann transport, 4 runs (11 atoms): from 10 s (9 bands, 69 irreducible k-points) to 26 s (10 bands, 1,527 irreducible k-points) on 4 vCPUs (AMD EPYC), summing to 65 s.", "BoltzTraP2, band interpolation and Boltzmann transport, 2 runs (11 atoms, 10 bands): 59 s (3,958 irreducible k-points) and 8.1 min (12,194 irreducible k-points) on 32 vCPUs.", "Together these used 9.1 vCPU-hours."]}}